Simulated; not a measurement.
{"formula": "SrCaSe2", "space_group": "P4/nmm", "property": "point defect", "of": {"defect": "interstitial Ca"}, "method": {"name": "DD-RSH-CAM supercell at one k-point, with the atoms held where r²SCAN+rVV10 left them after a search in PBEsol, and corrected for its size", "program": "VASP 6.6.1, with our DFT code for the band gap and the permittivities, and pydefect 0.10.1 for the correction"}, "notes": ["Charges from +2 to −2 were calculated, in a supercell of 48 atoms whose images lie 9.6 Å apart. There, at one mean-value k-point, away from Γ, VASP relaxed eleven defect structures with PBEsol, and then, with r²SCAN+rVV10, the best at each charge that the defect held. A relaxation stops, often at its first step in the second functional, once it is predicted to gain under 4 meV more in the first or 8 meV in the second, and that gain is counted. One that runs out of steps may have up to 50 meV left. The size correction (after Kumagai and Oba) uses a static permittivity of 10.7 to 11.3 by axis.", "Only its likeliest places were calculated, so a lower one may have been missed.", "The remaining notes are on the crystal's structure and ground state.", "The gap in r²SCAN+rVV10 is typically 20 to 30% too narrow, by our tests."], "caution": "Some of these results are doubtful; see the notes after them.", "structure": {"origin_choice": 2, "cell": {"a": 4.31, "c": 12.135}, "sites": [["Sr", "2c", 0.25, 0.25, 0.1284], ["Ca", "2c", 0.25, 0.25, 0.6216], ["Se", "2c", 0.25, 0.25, 0.3809], ["Se", "2c", 0.25, 0.25, 0.8688]], "relaxed_in": "r²SCAN+rVV10", "starting_structure": "a calculated one from the Open Quantum Materials Database"}, "values": {"stable_charges": null, "transition_levels": null}, "ground_state": {"method": "r²SCAN+rVV10", "program": "our DFT code", "energy_above_hull_meV_per_atom": 20, "magnetic_order": "none"}, "notes_on_the_results": {"notes": ["VASP then ran DD-RSH-CAM on five of the defect's structures and on the perfect cell, with the atoms held. Those are the states that were stable in r²SCAN or might become so, and the hybrid hasn't tested any other charge. The valence-band top is the perfect cell's highest level, moved by r²SCAN's step from its k-point to the true top, and the gap of 3.6 eV is DD-RSH-CAM's by our DFT code. DD-RSH-CAM's share of exact exchange falls from 100% at short range to 20% at long range, which is the inverse of the crystal's electronic permittivity, and is half way between at 0.4 Å.", "Its levels in DD-RSH-CAM aren't settled, since at a charge of +1 a carrier has a wide orbital, which in so small a cell gains up to 0.3 eV too much by exchange with itself.", "Counting from the valence-band top, the study from r²SCAN+rVV10's energies, in HSE06's gap of 3.0 eV, has (+2/+1) at 2.93 eV; (+1/0) not settled. That puts (+2/+1) 0.06 eV below HSE06's conduction-band bottom.", "These further numbers aren't settled. By DD-RSH-CAM's own states, at +2, +1, 0, −1 and −2, (+2/+1) lies 0.18 eV below the conduction-band bottom. The energy of so spread an electron depends on the cell. At its one k-point, the perfect crystal's lowest empty level lies 0.65 eV above the conduction-band bottom, and the electron gains up to 0.33 eV by exchange with itself.", "The remaining notes are on the crystal's structure and ground state.", "Another structure of this formula, one from Alexandria in space group R-3m, lies 10 meV per atom below the crystal."], "on_the_method": {"known_error": "This sort of defect wasn't checked systematically, but donors' levels deeper than 0.1 eV were 0.4 eV from measured ones on average, and anion vacancies' 0.2 eV."}}, "run_times": {"this_property": ["Our DFT code, r²SCAN DFPT permittivity and Born charges with their ground state (8 atoms, 100 k-points, further k-points of its own for the field's response): 14 s on 16 vCPUs (AMD EPYC).", "Our DFT code, RPA@r²SCAN dielectric matrix at one q-point with its ground state (8 atoms, 4 k-points, 941 empty bands, 150 eV screening cutoff): 25 s on 16 vCPUs (Intel Xeon).", "Our DFT code, DD-RSH-CAM single point (8 atoms, 50 k-points): 23 s on 16 vCPUs (AMD EPYC).", "Our DFT code, DD-RSH-CAM's screened stand-in single point with band energies (8 atoms, 50 k-points, bands at 2 k-points): 75 s on 16 vCPUs (Intel Xeon).", "Our DFT code, r²SCAN single point, 2 runs (8 atoms): 6 s (50 k-points) and 8 s (243 k-points) on 4 vCPUs (AMD EPYC).", "Our DFT code, r²SCAN single point with band energies, 4 runs (8 atoms): from 6 s (50 k-points, bands at 5 k-points) to 13 s (50 k-points, bands at 40 k-points) on 4 vCPUs (AMD EPYC), summing to 35 s.", "Our DFT code, HSE06 single point with band energies (8 atoms, 50 k-points, bands at 2 k-points): 43 s on 16 vCPUs (AMD EPYC).", "Our DFT code, r²SCAN DFPT Γ-point phonons, permittivity and Born charges with their ground state (8 atoms, 100 k-points, further k-points of its own for the field's response): 31 s on 16 vCPUs (AMD EPYC).", "pydefect, finite-size charge corrections, 17 runs: 2 to 3 s each on 4 vCPUs, summing to 41 s.", "Its runs, timed or not, include those on the perfect crystal, and the semilocal search for the defect's structures."]}}